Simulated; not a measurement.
{"formula": "Ca2CuCoN2", "space_group": "Pmmm", "property": "magnetic ground state among collinear orders", "method": {"name": "r²SCAN", "program": "dft", "known_error": "On insulators without a U in our tests, it told rightly whether a magnet has a net moment or is an antiferromagnet in 124 of 135, missed measured ordered moments by 0.4 μB on average, and gave an order to 9 of 22 that really have none. Its competing phases and elements may have used one too. Put on one zero, their energies agreed within 0.13 meV per atom in nine of ten, but about one magnetic run in fifty ended in another state."}, "notes": ["The moments are spins alone, and a site's is that within a sphere whose radius is about 0.4 of its atom's shortest bond."], "caution": "Some of these results are doubtful; see the notes after them.", "structure": {"cell": {"a": 3.539, "b": 3.694, "c": 6.899}, "sites": [["Ca", "2q", 0, 0, 0.248], ["Cu", "1f", 0.5, 0.5, 0], ["Co", "1h", 0.5, 0.5, 0.5], ["N", "1b", 0.5, 0, 0], ["N", "1g", 0, 0.5, 0.5]], "relaxed_in": "r²SCAN", "starting_structure": "a calculated one, made by putting other elements into a structure from the Materials Project or the Crystallography Open Database and relaxing it with the learned potential PET-OMat"}, "values": {"magnetic_order": "antiferromagnetic", "kind_of_order_is_decided_in_this_method": true, "net_moment_μB_per_formula_unit": 0.0, "site_moments_μB": {"Co": [1.38, -1.38]}, "list_of_orders": [{"order": "the ground state's order (spins opposed in all of the Co–Co pairs at 3.54 Å, all at 3.69 Å and all at 6.90 Å)", "energy_meV_per_magnetic_atom": -414}, {"order": "spins opposed in all of the Co–Co pairs at 3.54 Å, all at 3.69 Å and none at 6.90 Å", "energy_meV_per_magnetic_atom": -414}, {"order": "spins opposed in all of the Co–Co pairs at 3.54 Å, none at 3.69 Å and all at 6.90 Å", "energy_meV_per_magnetic_atom": -396}, {"order": "spins opposed in none of the Co–Co pairs at 3.54 Å, none at 3.69 Å and all at 6.90 Å", "energy_meV_per_magnetic_atom": -17.7}, {"order": "parallel spins", "energy_meV_per_magnetic_atom": 0}]}, "ground_state": {"method": "r²SCAN", "program": "dft", "energy_above_hull_meV_per_atom": 6}, "notes_on_the_results": {"notes": ["By their coarse meshes of k-points, the list's energies can be several meV off.", "Spins are opposed in all of the Co–Co pairs at 3.54 Å and in all at 3.69 Å. The spins form alternating (111) layers, 2.4 Å apart. The pairs that N bridges at over 140° are Co–N–Co at 3.54 Å (180°), all opposed.", "This is the lowest state found from 20 collinear starts. The list's distances and energies, per Co, are from rougher runs with fewer k-points, on one structure close to the final one. With the two compared states relaxed and with the full k-points, this state lies 380 meV per Co below parallel spins. The list leaves out further states, from +68 up. In the list, the states at −17.7 and 0 are metals.", "Without a U, the gap in r²SCAN of a compound with moments on an open d shell can be several times too narrow."]}}